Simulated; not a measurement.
{"formula": "NaCuZrSe3", "space_group": "Pnma", "property": "effective masses", "method": {"name": "r²SCAN without spin–orbit coupling or phonons, as the bare bands' conductivity masses, averaged over each edge's carriers at 300 K", "program": "The DFT code and BoltzTraP2 26.3.1"}, "notes": ["A carrier's mass is the harmonic mean over directions.", "The distance to the next band is the least at one k-point, among the states within 0.1 eV of the edge.", "Values are capped at 50 mₑ. A heavier mass is only rough, and the interpolation's noise can make it far too light.", "The remaining notes are on the crystal's structure and ground state.", "r²SCAN puts Cu's and Ag's filled d levels too high, so such a compound's gap is typically 0.6 to 1.1 eV too narrow, and can close."], "caution": "Some of these results are doubtful; see the notes after them.", "values": {"electron_mass_mₑ": 0.94, "electron_masses_by_direction_mₑ": {"along b": 0.35, "along a": 3.7, "along c": 9.4}, "electron_density_of_states_mass_mₑ": 2.6, "effective_density_of_conduction_states_at_300_K_per_cm3": 1.1e+20, "conduction_bottom_at": "Γ", "distance_to_the_next_conduction_band_eV": 0.0, "hole_mass_mₑ": 0.89, "hole_masses_by_direction_mₑ": {"along b": 0.35, "along c": 2.0, "along a": "over 50"}, "hole_density_of_states_mass_mₑ": 2.2, "effective_density_of_valence_states_at_300_K_per_cm3": 8.1e+19, "valence_top_at": "Γ", "distance_to_the_next_valence_band_eV": 0.0}, "structure": {"cell": {"a": 13.595, "b": 3.852, "c": 10.323}, "sites": [["Na", "4c", 0.2281, 0.25, 0.0443], ["Cu", "4c", 0.493, 0.25, 0.5907], ["Zr", "4c", 0.0099, 0.25, 0.3218], ["Se", "4c", 0.1037, 0.25, 0.5643], ["Se", "4c", 0.3633, 0.25, 0.7512], ["Se", "4c", 0.3955, 0.25, 0.3826]], "relaxed_in": "r²SCAN", "starting_structure": "a calculated one from the Materials Project"}, "ground_state": {"method": "r²SCAN", "program": "dft", "energy_above_hull_meV_per_atom": 0, "magnetic_order": "none"}, "notes_on_the_results": {"notes": ["Holes, whose edge lies at Γ: 0.35 mₑ along b, 1.96 along c and 73 along a, with a harmonic mean of 0.89. Their density-of-states mass, with all bands and valleys, is 2.19 mₑ. At the edge's own wavevector, the next band lies 0.02 eV lower. Among the states within 0.1 eV of the edge, that vertical distance falls to zero.", "The gap of these bands, 0.51 eV, is well under HSE06's with spin–orbit coupling, 1.02, so their edges may be other states than the real ones, or have other shapes."], "on_the_method": {"known_error": "These bands' gap is far from HSE06's, which our tests don't cover, and a light band's mass can then be off by a factor of two or more."}}, "run_times": {"this_property": ["r²SCAN single point with band energies, 6 runs (24 atoms, 48 k-points): from 18 s (bands at 28 k-points) to 69 s (bands at 320 k-points) on 16 vCPUs (AMD EPYC), summing to 4.7 min.", "BoltzTraP2, band interpolation and Boltzmann transport (24 atoms, 8 bands, 468 irreducible k-points): 8 s on 4 vCPUs (AMD EPYC).", "Together these used 75 vCPU-minutes."]}}